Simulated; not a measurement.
{"formula": "BaSrCu4V4O16", "space_group": "I-42d", "property": "effective masses", "method": {"name": "r²SCAN without spin–orbit coupling or phonons, as the bare bands' conductivity masses, averaged over each edge's carriers at 300 K", "program": "The DFT code and BoltzTraP2 26.3.1"}, "notes": ["A carrier's mass is the harmonic mean over directions.", "The distance to the next band is the least at one k-point, among the states within 0.1 eV of the edge.", "The masses are averaged over magnetic domains.", "The moments are held in their order, which a real crystal may have lost at 300 K. Another order, even of nearly the same energy, can halve or double a heavy mass.", "Coordinates of k are in the reciprocal axes of the conventional cell.", "The remaining notes are on the crystal's structure and ground state.", "r²SCAN can choose the wrong magnetic order, or give one to a crystal that really has none."], "caution": "Some of these results are doubtful; see the notes after them.", "structure": {"cell": {"a": 12.767, "c": 8.033}, "sites": [["Ba", "4a", 0, 0, 0], ["Sr", "4b", 0, 0, 0.5], ["Cu", "16e", 0.1598, 0.1749, 0.7563], ["V", "8d", 0.0538, 0.25, 0.125], ["V", "8d", 0.5942, 0.25, 0.125], ["O", "16e", 0.0168, 0.6572, 0.5421], ["O", "16e", 0.0221, 0.6606, 0.0194], ["O", "16e", 0.13, 0.1803, 0.9893], ["O", "16e", 0.1729, 0.6819, 0.7692]], "relaxed_in": "r²SCAN", "starting_structure": "a calculated one from the Materials Project"}, "values": {"electron_mass_mₑ": 24, "electron_masses_by_direction_mₑ": {"in the ab plane": 40, "along c": 13}, "electron_density_of_states_mass_mₑ": 17, "effective_density_of_conduction_states_at_300_K_per_cm3": 1.8e+21, "conduction_bottom_at": "near k = (0.75, 0.08, 0.11)", "distance_to_the_next_conduction_band_of_its_spin_eV": 0.0, "hole_mass_mₑ": 16, "hole_masses_by_direction_mₑ": {"in the ab plane": 15, "along c": 18}, "hole_density_of_states_mass_mₑ": 12, "effective_density_of_valence_states_at_300_K_per_cm3": 1.1e+21, "valence_top_at": "zone-boundary point k = (0.5, 0, 0.5)", "distance_to_the_next_valence_band_of_its_spin_eV": 0.0}, "ground_state": {"method": "r²SCAN", "program": "dft", "energy_above_hull_meV_per_atom": 8, "magnetic_order": "antiferromagnetic"}, "notes_on_the_results": {"notes": ["The gap of these bands, 1.26 eV, is well under HSE06's, 3.55, but HSE06 can overstate the gaps of such compounds, so either may be the nearer.", "The remaining notes are on the crystal's structure and ground state.", "Without a U, the gap in r²SCAN of a compound with moments on an open d shell can be several times too narrow."], "on_the_method": {"known_error": "We have no test on magnets or on bands as narrow as its electrons' and holes', whose masses depend strongly on the functional, and whose real carriers often hop as small polarons."}}, "run_times": {"this_property": ["r²SCAN single point with band energies, 8 runs (52 atoms, 81 k-points, spin-polarised): from 97 s (bands at 1 k-point) to 9.3 min (bands at 160 k-points) on 16 vCPUs, summing to 39 min.", "BoltzTraP2, band interpolation and Boltzmann transport (52 atoms, 20 bands, 213 irreducible k-points): 5 s on 4 vCPUs (AMD EPYC).", "Together these used 10 vCPU-hours."]}}